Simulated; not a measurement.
{"formula": "Sr2RhC2", "space_group": "P-3m1", "property": "electric field gradients and quadrupole couplings", "method": {"name": "r²SCAN", "program": "dft", "known_error": "In our tests on 74 crystals, none a known magnet or with a U, 83 quadrupole couplings lay typically 10% from the measured ones, but small ones can be far off, and in four salts with nearly degenerate d orbitals Fe's Mössbauer splittings were mostly 1.6 to 3 times too large."}, "notes": ["The gradients are for atoms at rest. Vzz is the tensor's principal value of largest size. A coupling is the size of eQVzz/h, for the isotope's tabulated quadrupole moment Q (Stone, IAEA, INDC(NDS)-0833, 2021).", "The gradients are those of the magnetic state, whose order, uneven filling of the orbitals or slight distortion can give a site a gradient or an asymmetry that the structure's symmetry forbids. Where it makes a site's atoms differ, the largest is given. An NQR line leaves out the hyperfine field of that order, which would split it."], "caution": "Some of these results are doubtful; see the notes after them.", "values": {"sites": {"Sr": {"Vzz_1e21_V_per_m2": 7.46, "asymmetry": 0.0, "Vzz_axis": "along c", "isotope": "87Sr", "quadrupole_coupling_size_MHz": 55.0, "highest_NQR_line_MHz": 9.17}, "Rh": {"Vzz_1e21_V_per_m2": -22.5, "asymmetry": 0.0}, "C": {"Vzz_1e21_V_per_m2": -4.43, "asymmetry": 0.0}}}, "structure": {"cell": {"a": 4.766, "c": 5.327}, "sites": [["Sr", "2d", "1/3", "2/3", 0.259], ["Rh", "1a", 0, 0, 0], ["C", "2c", 0, 0, 0.3778]], "relaxed_in": "r²SCAN", "starting_structure": "a calculated one, made by putting other elements into a structure from the Materials Project or the Crystallography Open Database and relaxing it with the learned potential PET-OMat"}, "ground_state": {"method": "r²SCAN", "program": "dft", "energy_above_hull_meV_per_atom": 0, "magnetic_order": "ferromagnetic", "kind_of_order_is_decided_in_this_method": false}, "notes_on_the_results": {"notes": ["At Rh and C, a coarser mesh of k-points may change the gradient by up to a quarter, or by 0.04 × 10²¹ V/m² where it is small.", "The remaining notes are on the crystal's structure and ground state.", "The magnetic order is undecided, since no order with opposed spins was tried. DFT often gives a metal weak moments that the real one lacks, so this one's may not be real."]}, "run_times": {"this_property": ["r²SCAN single point with electric field gradients, 2 runs (5 atoms, spin-polarised): 25 s (2,304 k-points) and 37 s (3,888 k-points) on 16 vCPUs (AMD EPYC)."]}}